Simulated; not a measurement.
{"formula": "Cu2ZnSiSe2S2", "space_group": "C2", "property": "point defect", "of": {"defect": "N on Se's site"}, "method": {"name": "DD-RSH-CAM supercell at one k-point, with the atoms held where r²SCAN left them after a search in PBEsol, and corrected for its size", "program": "VASP 6.6.1, with our DFT code for the band gap and the permittivities, and pydefect 0.10.1 for the correction", "known_error": "Four deep acceptors' levels were 0.4 to 1.2 eV deeper than measured."}, "notes": ["Charges from +1 to −1 were calculated, in a supercell of 48 atoms whose images lie 10.1 Å apart. There, at one mean-value k-point, away from Γ, VASP relaxed eight defect structures with PBEsol, and then, with r²SCAN, the best at each charge that the defect held. A relaxation stops, often at its first step in the second functional, once it is predicted to gain under 4 meV more in the first or 8 meV in the second, and that gain is counted. One that runs out of steps may have up to 50 meV left. The size correction (after Kumagai and Oba) uses a static permittivity of 9.2 to 10.2 by axis.", "Only the nearest neighbours are listed, so longer bonds may be left out.", "The remaining notes are on the crystal's structure and ground state.", "r²SCAN puts Cu's and Ag's filled d levels too high, so such a compound's gap is typically 0.6 to 1.1 eV too narrow, and can close."], "caution": "Some of these results are doubtful; see the notes after them.", "structure": {"cell": {"a": 12.006, "b": 5.363, "c": 5.373, "beta": 116.04}, "sites": [["Cu", "4c", 0.2502, 0, 0.2811], ["Zn", "2a", 0, 0.4911, 0], ["Si", "2b", 0, 0.0148, 0.5], ["Se", "4c", 0.1277, 0.7682, 0.8631], ["S", "4c", 0.1204, 0.2381, 0.3859]], "relaxed_in": "r²SCAN", "starting_structure": "a calculated one from the Open Quantum Materials Database"}, "values": {"host_band_gap_eV": 2.62, "stable_charges": [0, -1], "further_charges_may_be_stable": true, "transition_levels": [{"charges": "0/-1", "above_valence_band_eV": 1.09, "below_conduction_band_eV": 1.53}]}, "ground_state": {"method": "r²SCAN", "program": "our DFT code", "energy_above_hull_meV_per_atom": 10, "magnetic_order": "none"}, "notes_on_the_results": {"notes": ["VASP then ran DD-RSH-CAM on three of the defect's structures and on the perfect cell, with the atoms held. Those are the states that were stable in r²SCAN or might become so, and the hybrid hasn't tested any other charge. The valence-band top is the perfect cell's highest level, moved by r²SCAN's step from its k-point to the true top, and the gap of 2.6 eV is DD-RSH-CAM's by our DFT code. DD-RSH-CAM's share of exact exchange falls from 100% at short range to 13% at long range, which is the inverse of the crystal's electronic permittivity, and is half way between at 0.4 Å. In our tests DD-RSH-CAM gives Cu₂O its measured gap, but makes those of CuCl, CuBr and CuI 0.5 to 0.8 eV too wide.", "As the Fermi level rises through the gap, the defect's charge goes from 0 to −1. (0/−1) lies 1.09 eV above the valence-band top and 1.53 eV below the conduction-band bottom. No positive state was found to be stable in the gap (but no starting structure put a second hole into the first one's distortion).", "Counting from the valence-band top, the study from r²SCAN's energies, in HSE06's gap of 2.1 eV, has (0/−1) at 0.46 eV. That puts (0/−1) 1.59 eV below HSE06's conduction-band bottom. That study's energy at a charge of 0 isn't plain r²SCAN's, whose self-interaction tends to spread a carrier. The trapped hole's energy is taken from its orbital, as calculated in the same structure without that carrier.", "At a charge of −1, it has 1 Si at 1.69 Å, 2 Cu at 1.99 Å and 1 Zn at 1.99 Å, where Se had 1 Si at 2.30 Å, 2 Cu at 2.42 Å and 1 Zn at 2.47 Å, and lies 0.3 Å off the site. At a charge of 0, with one unpaired electron and 81% of the atoms' spin on one Cu, it has 1 Si at 1.72 Å, 2 Cu at 1.96 Å and 1 Zn at 2.03 Å, where Se had 1 Si at 2.30 Å, 2 Cu at 2.42 Å and 1 Zn at 2.47 Å, and lies 0.3 Å off the site.", "At a charge of 0, DD-RSH-CAM leaves a force of 1.2 eV/Å, net of any in the perfect cell, on an atom, so that state might gain up to some tenths of an eV by relaxing. With self-interaction taken out, the study in r²SCAN traps a hole 0.46 eV from the valence-band top, at a charge of 0. Methods can differ by half an eV or more on such a carrier, even on one structure."]}, "run_times": {"this_property": ["Our DFT code, r²SCAN DFPT permittivity and Born charges with their ground state (8 atoms, 128 k-points, further k-points of its own for the field's response): 56 s on 16 vCPUs (AMD EPYC).", "Our DFT code, RPA@r²SCAN dielectric matrix at one q-point with its ground state (8 atoms, 4 k-points, 648 empty bands, 150 eV screening cutoff): 11 s on 16 vCPUs (AMD EPYC).", "Our DFT code, DD-RSH-CAM single point (8 atoms, 5×5×5 k-mesh): 87 s on 16 vCPUs (AMD EPYC).", "Our DFT code, DD-RSH-CAM's screened stand-in single point with band energies (8 atoms, 5×5×5 k-mesh, bands at 2 k-points): 2.6 min on 16 vCPUs (AMD EPYC).", "Our DFT code, r²SCAN single point (8 atoms, 60 k-points): 18 s on 4 vCPUs (AMD EPYC 7R13).", "Our DFT code, HSE06 single point with band energies (8 atoms, 5×5×5 k-mesh, bands at 2 k-points): 68 s on 16 vCPUs (AMD EPYC).", "Our DFT code, r²SCAN single point with band energies (8 atoms, 128 k-points, bands at 4 k-points): 18 s on 4 vCPUs (Intel Xeon 6975P-C).", "Our DFT code, r²SCAN DFPT Γ-point phonons, permittivity and Born charges with their ground state (8 atoms, 128 k-points, further k-points of its own for the field's response): 6 s on one H100 GPU.", "pydefect, finite-size charge corrections, 13 runs: 2 to 3 s each on 4 vCPUs, summing to 27 s.", "Its runs, timed or not, include those on the perfect crystal, and the semilocal search for the defect's structures."]}}